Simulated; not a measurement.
{"formula": "Pa2O5H2", "space_group": "Cmmm", "property": "effective masses", "method": {"name": "r²SCAN without spin–orbit coupling or phonons, as the bare bands' conductivity masses, averaged over each edge's carriers at 300 K", "program": "The DFT code and BoltzTraP2 26.3.1"}, "notes": ["A carrier's mass is the harmonic mean over directions.", "The distance to the next band is the least at one k-point, among the states within 0.1 eV of the edge.", "In reality an actinide's 5f bands are much changed by spin–orbit coupling and by correlation, which are left out, so the figures for any edge that is made of them are only a rough guide.", "Coordinates of k are in the reciprocal axes of the conventional cell.", "The remaining notes are on the crystal's structure and ground state.", "Few compounds of Pa have been made, so a missing competing phase is likelier than usual.", "Where empty 5f levels set the gap, that in r²SCAN can be far narrower than a hybrid functional's, and we haven't tested it against measurement.", "With spin–orbit coupling a gap in r²SCAN is usually too narrow, so it needn't be nearer the real one than the gap without."], "caution": "Some of these results are doubtful; see the notes after them.", "structure": {"cell": {"a": 4.333, "b": 14.346, "c": 4.207}, "sites": [["Pa", "4i", 0, 0.1472, 0], ["O", "2a", 0, 0, 0], ["O", "4i", 0, 0.308, 0], ["O", "4j", 0, 0.1481, 0.5], ["H", "4j", 0, 0.4741, 0.5]], "relaxed_in": "r²SCAN", "starting_structure": "a calculated one from the Alexandria database"}, "values": {"electron_mass_mₑ": 3.8, "electron_masses_by_direction_mₑ": {"along a": 2.4, "along b": 3.0, "along c": 30}, "electron_density_of_states_mass_mₑ": 9.0, "effective_density_of_conduction_states_at_300_K_per_cm3": 6.7e+20, "conduction_bottom_at": "Γ", "distance_to_the_next_conduction_band_eV": 0.0, "hole_mass_mₑ": 0.78, "hole_masses_by_direction_mₑ": {"along c": 0.39, "along b": 1.4, "along a": 2.0}, "hole_density_of_states_mass_mₑ": 0.98, "effective_density_of_valence_states_at_300_K_per_cm3": 2.5e+19, "valence_top_at": "Γ", "distance_to_the_next_valence_band_eV": 0.37}, "ground_state": {"method": "r²SCAN", "program": "dft", "energy_above_hull_meV_per_atom": 75, "magnetic_order": "none"}, "notes_on_the_results": {"notes": ["With spin–orbit coupling the conduction bottom is at the zone-boundary point k = (0, 0, 0.5), so the electrons' masses may differ from these."], "on_the_method": {"known_error": "We have no test on bands as narrow as its electrons', whose masses depend strongly on the functional, and whose real carriers often hop as small polarons."}}, "run_times": {"this_property": ["r²SCAN single point with band energies, 2 runs (9 atoms, 64 k-points): 4 s (bands at 1 k-point) and 15 s (bands at 84 k-points) on 4 vCPUs (Intel Xeon).", "r²SCAN single point with band energies, 4 runs (9 atoms, 64 k-points): from 7 s (bands at 283 k-points) to 11 s (bands at 320 k-points) on 16 vCPUs, summing to 33 s.", "BoltzTraP2, band interpolation and Boltzmann transport (9 atoms, 9 bands, 587 irreducible k-points): 11 s on 4 vCPUs (AMD EPYC).", "Together these used 11 vCPU-minutes."]}}